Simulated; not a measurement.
{"formula": "Sc2TeSe2", "space_group": "Immm", "property": "point defect", "of": {"defect": "N on Te's site"}, "method": {"name": "HSE06 supercell at one k-point, with the atoms held where r²SCAN+rVV10 left them after a search in PBEsol, and corrected for its size", "program": "VASP 6.6.1, with our DFT code for the band gap and the permittivities, and pydefect 0.10.1 for the correction"}, "notes": ["Charges from +1 to −1 were calculated, in a supercell of 50 atoms whose images lie 11.4 Å apart. There, at one mean-value k-point, away from Γ, VASP relaxed nine defect structures with PBEsol, and then, with r²SCAN+rVV10, the best at each charge that the defect held. A relaxation stops, often at its first step in the second functional, once it is predicted to gain under 4 meV more in the first or 8 meV in the second, and that gain is counted. One that runs out of steps may have up to 50 meV left. The size correction (after Kumagai and Oba) uses a static permittivity of 17 to 25 by axis.", "Only the nearest neighbours are listed, so longer bonds may be left out.", "A shallow level's depth isn't the hybrid's own, since the model takes its mass and permittivity from the study in r²SCAN.", "The remaining notes are on the crystal's structure and ground state.", "Without spin–orbit coupling, a narrow gap in r²SCAN+rVV10 of a compound of Sb, Te, Hg or Tl can be too wide as well as too narrow.", "With spin–orbit coupling a gap in r²SCAN+rVV10 is usually too narrow, so it needn't be nearer the real one than the gap without."], "caution": "Some of these results are doubtful; see the notes after them.", "structure": {"cell": {"a": 3.96, "b": 5.354, "c": 12.522}, "sites": [["Sc", "4i", 0, 0, 0.1687], ["Te", "2b", 0, 0.5, 0.5], ["Se", "4j", 0.5, 0, 0.3142]], "relaxed_in": "r²SCAN+rVV10", "starting_structure": "a calculated one, made by putting other elements into a structure from the Materials Project or the Crystallography Open Database and relaxing it with the learned potential PET-OMat"}, "values": {"host_band_gap_eV": 1.34, "stable_charges": [0, -1], "transition_levels": [{"charges": "0/-1", "above_valence_band_eV": 0.0, "below_conduction_band_eV": 1.34, "kind": "shallow acceptor"}]}, "ground_state": {"method": "r²SCAN+rVV10", "program": "our DFT code", "energy_above_hull_meV_per_atom": 33, "magnetic_order": "none"}, "notes_on_the_results": {"notes": ["VASP then ran HSE06 on two of the defect's structures and on the perfect cell, with the atoms held. Those are the states that were stable in r²SCAN or might become so, and the hybrid hasn't tested any other charge. The valence-band top is the perfect cell's highest level, moved by r²SCAN's step from its k-point to the true top, and the gap of 1.3 eV is HSE06's by our DFT code. These values leave out spin–orbit coupling, which narrows the ground state's gap by 0.15 eV.", "As the Fermi level rises through the gap, the defect's charge goes from 0 to −1. (0/−1) is shallow: no deeper state of its hole was found, and a hydrogen-like model with a calculated band mass of 0.27 free-electron masses binds it by under 0.01 eV. No positive state was found to be stable in the gap.", "Counting from the valence-band top, the study from r²SCAN+rVV10's energies, in the same gap, has (0/−1) shallow, under 0.01 eV from the valence-band top by a hydrogen-like model.", "At a charge of −1, it has 3 Sc at 2.02 to 2.08 Å, where Te had 4 Sc at 2.90 Å (of which 1 Sc is now 3.77 Å away), and lies 0.6 Å off the site, and 2 Sc atoms have moved 0.9 to 1.0 Å towards the defect's site.", "In HSE06 some of the charge is in a band at a charge of 0, so that state is left out.", "These further numbers aren't settled. A state at a charge of 0 isn't counted, since some of the charge is in a band. If it is counted, then by HSE06's own states, at 0 and −1, (0/−1) lies 0.27 eV inside the valence band. The energy of so spread a hole depends on the cell. At its one k-point, the perfect crystal's highest filled level lies 0.45 eV below the valence-band top, and the hole gains up to 0.10 eV by exchange with itself."], "on_the_method": {"known_error": "Only two deep acceptors' levels were checked, which were 0.06 and 0.13 eV deeper than measured."}}, "run_times": {"this_property": ["Our DFT code, r²SCAN single point, 2 runs (5 atoms): 7 s (72 k-points) and 12 s (320 k-points) on 4 vCPUs (AMD EPYC).", "Our DFT code, r²SCAN single point with band energies, 2 runs (5 atoms, 72 k-points): 8 s (bands at 28 k-points) and 10 s (bands at 78 k-points) on 4 vCPUs (AMD EPYC).", "Our DFT code, HSE06 single point with band energies (5 atoms, 135 k-points, bands at 6 k-points): 76 s on 16 vCPUs (AMD EPYC).", "Our DFT code, r²SCAN single point with band energies (5 atoms, 144 k-points, bands at 4 k-points): 7 s on 4 vCPUs (AMD EPYC).", "Our DFT code, r²SCAN DFPT Γ-point phonons, permittivity and Born charges with their ground state (5 atoms, 135 k-points, further k-points of its own for the field's response): 27 s on 16 vCPUs (AMD EPYC).", "pydefect, finite-size charge corrections, 11 runs: 2 to 4 s each on 4 vCPUs (AMD EPYC), summing to 28 s.", "Its runs, timed or not, include those on the perfect crystal, and the semilocal search for the defect's structures."]}}